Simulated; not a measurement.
{"formula": "Y3Ru3Ga", "space_group": "Cmcm", "property": "electric field gradients and quadrupole couplings", "method": {"name": "r²SCAN", "program": "dft", "known_error": "In our tests on 74 crystals, 83 quadrupole couplings of various elements lay typically 10% from the measured ones, and within 25% four times in five, though small ones can be far off."}, "notes": ["The gradients are for atoms at rest. Vzz is the tensor's principal value of largest size. A coupling is the size of eQVzz/h, for the isotope's tabulated quadrupole moment Q (Stone, IAEA, INDC(NDS)-0833, 2021). A site's number counts its element's sites in the structure's order."], "caution": "Some of these results are doubtful; see the notes after them.", "values": {"sites": {"Y1": {"Vzz_1e21_V_per_m2": 2.39, "asymmetry": 0.95}, "Y2": {"Vzz_1e21_V_per_m2": -7.55, "asymmetry": 0.48}, "Ru1": {"Vzz_1e21_V_per_m2": -7.12, "asymmetry": 0.76, "isotope": "101Ru", "quadrupole_coupling_size_MHz": 79.2, "highest_NQR_line_MHz": 21.8}, "Ru2": {"Vzz_1e21_V_per_m2": -6.83, "asymmetry": 0.89, "isotope": "101Ru", "quadrupole_coupling_size_MHz": 76.0, "highest_NQR_line_MHz": 20.4}, "Ga": {"Vzz_1e21_V_per_m2": 12.2, "asymmetry": 0.56, "Vzz_axis": "at 89° to its shortest bond (to Ru)", "isotope": "69Ga", "quadrupole_coupling_size_MHz": 50.4, "highest_NQR_line_MHz": 26.5}}}, "structure": {"cell": {"a": 4.216, "b": 10.301, "c": 13.307}, "sites": [["Y", "4c", 0, 0.0077, 0.25], ["Y", "8f", 0, 0.2973, 0.1046], ["Ru", "4c", 0, 0.7102, 0.25], ["Ru", "8f", 0, 0.4152, 0.594], ["Ga", "4a", 0, 0, 0]], "relaxed_in": "r²SCAN", "starting_structure": "a calculated one from the Alexandria database"}, "ground_state": {"method": "r²SCAN", "program": "dft", "energy_above_hull_meV_per_atom": 15, "magnetic_order": "none"}, "notes_on_the_results": {"notes": ["By Löwdin's projections, Ga's p orbital along the axis of Vzz holds 0.72 electrons, and the two across it 0.84 each on average. These counts move charge from anions to cations, so they compare only between sites with like neighbours, and to about 0.03 electron. In our tests an imbalance of under 0.2 electron followed the gradient poorly.", "At Y1, Y2, Ru1 and Ru2, a coarser mesh of k-points may change the gradient by up to a quarter, or by 0.04 × 10²¹ V/m² where it is small.", "Where the asymmetry is near 1, Vzz's sign and axis say little."]}, "run_times": {"this_property": ["r²SCAN single point with electric field gradients, 2 runs (14 atoms): 14 s (324 k-points) and 28 s (768 k-points) on 16 vCPUs (AMD EPYC).", "r²SCAN single point (14 atoms, 324 k-points): 22 s on 16 vCPUs (AMD EPYC).", "Together these used 17 vCPU-minutes."]}}